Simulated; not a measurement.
{"formula": "CsB3O5", "space_group": "P2_12_12_1", "property": "an insulator's quasiparticle gap, as photoemission measures it", "method": {"name": "G₀W₀, starting from the crystal as relaxed in r²SCAN", "program": "dft", "settings": {"start": "PBE"}, "as_run": ["G₀W₀ from PBE, by the DFT code, on the structure that r²SCAN relaxed in the DFT code, with the screening's full dependence on frequency and without spin–orbit coupling or phonons."], "by_quantity": ["band gap, least direct gap: G₀W₀ from PBE"], "in_general": "One step of many-body perturbation theory corrects a starting functional's band edges for screened exchange and correlation. Excitons, phonons and spin–orbit coupling, which usually lower absorption edges, are left out. Started from r²SCAN it averaged 0.1 eV above 24 simple solids' measured gaps, and started from HSE06 0.3, scattering by 0.2. From r²SCAN, shallow filled d levels left gaps too narrow, by 1.4 eV in CuCl and 0.5 in ZnO, probably partly because our basis is incomplete. The DFT code calculates the quasiparticle levels. Our own scripts extrapolate them in plane waves and k-points, interpolate the corrections onto the crystal's denser bands, and for heavy atoms may estimate spin–orbit coupling from its effect in r²SCAN.", "caveats": ["One step of GW depends on its start. From PBE it usually leaves gaps too narrow, most with shallow filled d levels, or where it more than doubles PBE's gap."]}, "notes": ["G₀W₀ from PBE, by the DFT code, on the structure that r²SCAN relaxed in the DFT code, with the screening's full dependence on frequency and without spin–orbit coupling or phonons."], "structure": {"cell": {"a": 6.047, "b": 8.48, "c": 9.599}, "sites": [["Cs", "4a", 0.0072, 0.2359, 0.1326], ["B", "4a", 0.0306, 0.9255, 0.8038], ["B", "4a", 0.071, 0.1472, 0.6445], ["B", "4a", 0.2364, 0.6275, 0.033], ["O", "4a", 0.0447, 0.7697, 0.7745], ["O", "4a", 0.0891, 0.5619, 0.944], ["O", "4a", 0.1277, 0.4804, 0.6026], ["O", "4a", 0.1682, 0.03, 0.7387], ["O", "4a", 0.2502, 0.2159, 0.5608]], "relaxed_in": "r²SCAN", "starting_structure": "a measured one from the Crystallography Open Database"}, "values": {"band_gap_by_G₀W₀_from_PBE_in_eV": 8.56, "least_direct_gap_by_G₀W₀_from_PBE_in_eV": 8.59, "excess_of_the_least_direct_gap_over_the_band_gap_by_G₀W₀_from_PBE_in_eV": 0.03}, "notes_on_the_results": {"notes": ["Band gap by G₀W₀: 8.56 eV, indirect, from the zone-boundary point k = (0, 0.5, 0) to Γ. The least direct gap is 8.59 eV, at Γ. Other k-points, in another valley or along a flat band, lie so near an edge in energy that whether the gap is direct is too close to tell. Taken at face value, the valence band is 0.03 eV lower at the zone-boundary point k = (0, 0.5, 0.5) than at the zone-boundary point k = (0, 0.5, 0). Here k is in the reciprocal axes of the conventional cell.", "In PBE, G₀W₀'s two edge states lie 5.59 eV apart. With bare exact exchange in place of PBE's exchange and correlation they would lie 15.3 eV apart, so screening takes back 6.8 eV. The quasiparticles' weights Z are 0.80 at the top and 0.87 at the bottom.", "Convergence: 16 k-points, with the screening and the empty bands cut off at 100 eV, give an unconverged 7.83 eV. Extrapolating the mesh, from 8 and 16 points, changes that by −0.01 eV. Extrapolating the basis, by runs with harder PAW files and cutoffs of up to 260 eV on a coarser mesh, and by a remainder that is fitted to higher cutoffs in small cells, changes it by +0.74 eV. The numerical error is about ±0.11 eV, mostly from the basis.", "Spin–orbit coupling changes r²SCAN's gap by under 0.02 eV."], "on_the_method": {"caveats": ["The numerical error is about ±0.11 eV, mostly from the basis."], "uncertainty_of_the_calculation": {"band gap": "0.11 eV"}}}, "run_times": {"this_calculation": ["G₀W₀@PBE quasiparticle energies with their ground state, 3 runs (36 atoms): from 4.8 min (2 k-points, 2,465 bands, 165 eV screening cutoff) to 14 min (16 k-points, 1,214 bands, 100 eV screening cutoff) on 16 vCPUs (AMD EPYC), summing to 24 min.", "G₀W₀@PBE quasiparticle energies with their ground state, 2 runs (36 atoms, 2 k-points): 2.1 min (1,214 bands, 100 eV screening cutoff) and 4.5 min (1,299 bands, 105 eV screening cutoff) on 4 vCPUs (AMD EPYC).", "G₀W₀@PBE quasiparticle energies with their ground state (36 atoms, 2 k-points, 4,782 bands, 260 eV screening cutoff): 14 min on 60 vCPUs (AMD EPYC).", "r²SCAN single point with band energies (36 atoms, 24 k-points, bands at 2 k-points): 13 s on 4 vCPUs (AMD EPYC).", "r²SCAN+SOC single point with band energies (36 atoms, 24 k-points, with a search for the band edges over many further k-points): 32 s on 16 vCPUs (AMD EPYC).", "Together these used 21 vCPU-hours."]}}